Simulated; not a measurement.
{"material": "amorphous SiO₂/largely crystalline HfO₂ with an oxide layer of 50% Tl and 50% Y", "family": "dipole layers between amorphous silica and largely crystalline hafnia", "design": {"dopant": "Y", "codopant": "Tl", "share": 50}, "added_cations_1e14_per_cm2": {"Tl": 3.63, "Y": 3.63}, "method": "Learned potentials made this structure. NEP89 quenched the two films, and PET-MAD relaxed them, and then, with every mass set to 25 u, melted the middle of the stack at 5000 K, held it at 3200 K for 4.5 ps, cooled it to 1400 K in 9 ps and then to 100 K, and relaxed it. r²SCAN at 500 eV (PAW, Γ point, dipole correction) then relaxed it for up to 12 steps, towards 0.12 eV/Å. Atoms tagged 0 stayed where the potentials put them, and those tagged 2 moved as one body. The undoped stacks' and crystalline oxides' values were calculated beforehand in the DFT code, with the same PAW files. A threshold shift is the vacuum step of a blank, which is the same stack with a layer of HfO₂, less this stack's.", "check_against_measurements": "This method missed its check: for six elements, differences between mean shifts were 0.32 V off, where 0.25 was allowed and predicting no change gives 0.44. That supports a large change's direction, and not its size. The other quantities are unchecked. No measured shift was compared for Tl. Measured with Y alone, in other stacks: −0.14 V for 0.1 nm of its oxide, and −0.22 V for 0.7 nm (Zheng et al., IEEE Transactions on Electron Devices, 2022).", "limits": "There is no silicon channel, gate metal or fixed charge, and the layer was put at the interface by hand. The potentials have no explicit long-range electrostatics. PET-MAD's energies favour large dipoles more than r²SCAN's do, so it probably exaggerates differences between layers. The slab's free faces can set its gap. The melt's height is fixed by an assumed volume for each oxide, which the added thickness mostly repeats.", "note": "This is one small glass. Its step scatters from glass to glass by 0.6 to 1.2 V, depending on the layer, so only the mean of many is a prediction. A state's shares are as the DFT code divides it among the atoms, and another division would give other shares.", "zero_of_the_shifts": "The blank only adds HfO₂ to HfO₂, which should shift nothing, yet its vacuum step lies 0.26 ± 0.05 V from that of the stack with no layer, for an unknown cause. So the zero of these shifts is unsure by about that much, and those from the blank were mostly more negative than the measured ones.", "threshold_shift_of_all_cells_V": {"mean": -0.823, "standard_error": 0.08, "cells": 124, "mean_from_the_stack_with_no_layer": -0.56}, "r2SCAN": {"vacuum_step_hafnia_less_silica_eV": -1.063, "slab_gap_eV": 3.636, "highest_filled_state_shares": {"Si": 0.02, "O": 0.57, "Hf": 0.01, "Tl": 0.36, "Y": 0.04}, "lowest_empty_state_shares": {"Si": 0.01, "O": 0.34, "Hf": 0.04, "Tl": 0.58, "Y": 0.03}, "threshold_shift_V": -0.849, "largest_force_left_eV_per_angstrom": 0.066, "dopants": {"Tl": {"effective_coordination_number": 3.42, "oxygen_bond_angstrom": 2.632, "share_of_its_oxygens_on_Si": 0.73, "share_of_its_oxygens_on_Hf": 0.4}, "Y": {"effective_coordination_number": 4.83, "oxygen_bond_angstrom": 2.199, "share_of_its_oxygens_on_Si": 0.29, "share_of_its_oxygens_on_Hf": 0.71}}, "Si_O_Si_bridges": 43, "oxygens_on_one_Si": 10, "O_O_bonds": 0}, "structure_from_the_learned_potentials": {"cell_angstrom": [10.5, 10.5, 29.0], "elements": "Si Si O O O O Si Si O Si Si Si O O Si O O O O O Si Si Si O Si Si O O Si Si O Si O O O O O Si Si O O O O O O O O O O O Si O Si O O O Si O O O Si O O O O O O O O Si Si O O O O O O O O Hf Hf O Hf Hf O O Hf O O Hf Hf O O O Hf O O O O O O O Hf O O Hf Hf Hf Hf O O Hf Hf O O O Hf Hf O O O O O O Hf O O Hf Hf O O O O Hf O O Hf O O O Hf O Hf O Tl Tl O O O O Y Y Tl O Y O Y O O Tl", "tags": "0101000101110111110101010110000011101111000110111011010110100001100110101222221122222221122112121212111111122221122122211121221212122111112211111111111111111111", "positions_angstrom": [[0.085, 1.847, 6.217], [1.472, 8.598, 9.319], [5.733, 1.923, 8.88], [10.181, 3.683, 12.607], [9.48, 2.924, 5.586], [9.494, 8.159, 6.157], [8.336, 3.964, 6.213], [3.389, 10.087, 11.418], [6.788, 7.422, 5.927], [2.974, 2.606, 11.064], [6.871, 1.124, 9.693], [2.318, 10.252, 14.474], [6.843, 3.628, 5.638], [5.735, 2.583, 13.283], [5.872, 8.907, 10.258], [3.261, 3.289, 12.514], [5.251, 4.738, 11.783], [0.637, 8.033, 10.561], [8.656, 5.58, 6.108], [7.253, 6.058, 12.783], [0.212, 9.227, 6.508], [0.308, 3.831, 11.156], [4.4, 2.756, 8.484], [8.192, 1.555, 13.667], [8.275, 7.118, 6.589], [7.862, 6.847, 9.762], [2.494, 9.604, 10.129], [4.267, 8.167, 5.146], [3.259, 9.254, 5.896], [3.869, 7.798, 8.264], [1.657, 8.867, 5.785], [5.261, 3.991, 5.899], [5.076, 0.46, 17.701], [6.952, 5.536, 10.06], [4.526, 4.703, 14.32], [4.216, 2.88, 5.274], [3.632, 1.143, 11.119], [4.754, 0.847, 16.118], [6.854, 5.025, 11.616], [3.647, 3.332, 9.784], [1.594, 2.156, 5.668], [10.28, 0.24, 6.021], [2.362, 7.375, 8.692], [4.906, 7.903, 9.464], [1.469, 1.127, 14.494], [8.092, 7.309, 8.209], [8.361, 1.506, 9.202], [0.974, 5.332, 11.039], [2.724, 0.732, 18.373], [3.715, 9.208, 7.466], [7.173, 2.199, 12.569], [7.196, 8.065, 10.646], [5.203, 6.975, 5.825], [6.867, 1.196, 11.323], [8.313, 3.641, 7.793], [6.446, 10.098, 9.353], [0.085, 6.677, 11.274], [0.012, 2.103, 7.818], [9.241, 6.428, 10.435], [4.516, 6.73, 7.264], [3.172, 1.799, 5.945], [5.078, 5.465, 5.199], [3.427, 1.845, 7.556], [1.385, 2.624, 10.91], [9.802, 3.636, 9.909], [3.462, 0.288, 5.388], [4.916, 3.97, 7.511], [3.701, 10.356, 15.386], [4.108, 2.323, 16.339], [9.313, 2.744, 8.687], [4.712, 3.827, 13.001], [0.502, 9.185, 8.126], [7.808, 0.706, 17.894], [4.181, 4.263, 22.042], [1.705, 2.508, 23.799], [4.514, 6.013, 23.853], [9.764, 2.506, 23.854], [1.705, 6.01, 23.8], [5.115, 7.798, 18.215], [9.243, 6.014, 18.639], [3.071, 9.51, 22.326], [6.954, 9.512, 23.798], [5.659, 7.759, 23.428], [0.407, 4.255, 23.429], [4.181, 0.761, 22.042], [1.653, 7.761, 21.841], [0.406, 7.757, 23.428], [10.429, 0.64, 18.155], [7.988, 2.468, 20.144], [0.41, 0.756, 23.429], [8.322, 9.509, 22.326], [6.16, 0.768, 15.388], [5.54, 6.015, 19.934], [9.434, 0.758, 22.041], [3.924, 2.474, 18.518], [6.904, 7.756, 21.841], [0.005, 4.488, 18.143], [1.705, 9.508, 23.799], [10.493, 7.578, 17.884], [6.955, 6.012, 23.801], [0.33, 2.527, 19.919], [2.744, 9.44, 20.243], [6.594, 4.255, 19.707], [2.655, 4.074, 18.108], [5.141, 4.3, 18.129], [1.322, 7.755, 19.749], [1.354, 4.26, 19.707], [3.07, 6.012, 22.327], [5.656, 0.759, 23.429], [4.513, 9.509, 23.853], [6.951, 2.508, 23.798], [3.934, 9.468, 18.62], [9.261, 9.456, 18.2], [9.764, 6.007, 23.851], [1.654, 4.26, 21.843], [8.016, 5.999, 20.245], [8.32, 2.506, 22.327], [8.321, 6.007, 22.326], [4.511, 2.513, 23.854], [8.053, 9.574, 20.058], [2.828, 2.599, 20.214], [1.578, 8.919, 15.01], [9.431, 4.255, 22.042], [7.889, 4.458, 18.187], [3.071, 2.512, 22.326], [6.903, 0.759, 21.842], [0.188, 9.38, 19.838], [5.656, 4.261, 23.43], [8.101, 0.769, 15.69], [6.901, 4.261, 21.843], [9.158, 2.406, 16.058], [1.654, 0.762, 21.841], [9.432, 7.758, 22.039], [6.607, 7.782, 19.713], [3.38, 6.185, 16.487], [2.782, 6.016, 20.05], [6.776, 0.736, 19.682], [0.213, 6.065, 20.072], [4.182, 7.761, 22.04], [9.764, 9.507, 23.853], [1.238, 0.71, 19.724], [9.017, 9.616, 16.135], [4.049, 6.047, 18.434], [5.488, 9.614, 19.933], [6.708, 4.104, 15.89], [9.006, 6.123, 14.348], [4.879, 9.388, 11.473], [2.546, 7.972, 18.122], [5.522, 2.37, 19.723], [10.38, 7.1, 12.804], [3.017, 4.206, 15.811], [0.124, 2.868, 14.473], [10.145, 9.54, 12.827], [1.074, 4.706, 15.233], [1.454, 7.182, 16.208], [7.614, 3.597, 11.85], [9.332, 2.586, 18.297], [2.709, 9.888, 12.876], [7.972, 7.684, 18.247], [5.246, 7.205, 13.792]]}, "structure_after_r2SCAN": {"cell_angstrom": [10.5, 10.5, 29.0], "elements": "Si Si O O O O Si Si O Si Si Si O O Si O O O O O Si Si Si O Si Si O O Si Si O Si O O O O O Si Si O O O O O O O O O O O Si O Si O O O Si O O O Si O O O O O O O O Si Si O O O O O O O O Hf Hf O Hf Hf O O Hf O O Hf Hf O O O Hf O O O O O O O Hf O O Hf Hf Hf Hf O O Hf Hf O O O Hf Hf O O O O O O Hf O O Hf Hf O O O O Hf O O Hf O O O Hf O Hf O Tl Tl O O O O Y Y Tl O Y O Y O O Tl", "tags": "0101000101110111110101010110000011101111000110111011010110100001100110101222221122222221122112121212111111122221122122211121221212122111112211111111111111111111", "positions_angstrom": [[0.085, 1.847, 6.217], [1.476, 8.602, 9.317], [5.733, 1.923, 8.88], [9.989, 3.763, 12.504], [9.48, 2.924, 5.586], [9.494, 8.159, 6.157], [8.336, 3.964, 6.213], [3.374, 10.098, 11.381], [6.788, 7.422, 5.927], [2.896, 2.626, 11.049], [6.867, 1.088, 9.646], [2.148, 10.238, 14.336], [6.843, 3.628, 5.638], [5.632, 2.664, 13.141], [5.875, 8.924, 10.215], [3.177, 3.394, 12.455], [5.194, 4.829, 11.665], [0.671, 8.051, 10.586], [8.656, 5.58, 6.108], [7.276, 5.938, 12.706], [0.212, 9.227, 6.508], [0.255, 3.881, 11.124], [4.4, 2.756, 8.484], [8.051, 1.59, 13.548], [8.275, 7.118, 6.589], [7.876, 6.878, 9.76], [2.508, 9.633, 10.074], [4.267, 8.167, 5.146], [3.259, 9.254, 5.896], [3.869, 7.798, 8.264], [1.657, 8.867, 5.785], [5.261, 3.991, 5.899], [4.795, 0.575, 17.578], [6.96, 5.566, 9.975], [4.445, 4.821, 14.201], [4.216, 2.88, 5.274], [3.557, 1.174, 11.171], [4.481, 0.897, 15.981], [6.814, 4.994, 11.492], [3.602, 3.314, 9.765], [1.594, 2.156, 5.668], [10.28, 0.24, 6.021], [2.362, 7.375, 8.692], [4.908, 7.892, 9.461], [1.343, 1.125, 14.256], [8.092, 7.309, 8.209], [8.372, 1.506, 9.226], [0.983, 5.351, 11.033], [2.378, 0.812, 18.136], [3.715, 9.208, 7.466], [7.038, 2.191, 12.431], [7.189, 8.084, 10.653], [5.203, 6.975, 5.825], [6.774, 1.088, 11.272], [8.313, 3.641, 7.793], [6.468, 10.066, 9.248], [0.104, 6.699, 11.292], [0.012, 2.103, 7.818], [9.246, 6.48, 10.461], [4.516, 6.73, 7.264], [3.172, 1.799, 5.945], [5.078, 5.465, 5.199], [3.427, 1.845, 7.556], [1.305, 2.638, 10.927], [9.81, 3.71, 9.837], [3.462, 0.288, 5.388], [4.916, 3.97, 7.511], [3.427, 10.304, 15.395], [3.807, 2.364, 16.117], [9.313, 2.744, 8.687], [4.638, 3.937, 12.886], [0.502, 9.185, 8.126], [7.466, 0.77, 17.682], [3.751, 4.34, 21.809], [1.274, 2.585, 23.567], [4.083, 6.09, 23.62], [9.333, 2.583, 23.621], [1.274, 6.088, 23.567], [4.744, 7.872, 17.975], [8.867, 6.093, 18.43], [2.64, 9.587, 22.094], [6.523, 9.589, 23.565], [5.228, 7.836, 23.195], [-0.023, 4.332, 23.196], [3.751, 0.838, 21.81], [1.223, 7.838, 21.608], [-0.024, 7.834, 23.195], [10.079, 0.705, 17.944], [7.578, 2.532, 19.914], [-0.021, 0.833, 23.196], [7.891, 9.586, 22.093], [5.856, 0.795, 15.195], [5.13, 6.091, 19.7], [9.003, 0.835, 21.809], [3.549, 2.572, 18.298], [6.473, 7.834, 21.608], [-0.361, 4.579, 17.92], [1.274, 9.585, 23.567], [10.129, 7.659, 17.7], [6.525, 6.089, 23.568], [-0.046, 2.605, 19.697], [2.347, 9.511, 19.995], [6.198, 4.33, 19.482], [2.296, 4.161, 17.861], [4.781, 4.379, 17.878], [0.931, 7.823, 19.524], [0.975, 4.343, 19.468], [2.64, 6.09, 22.094], [5.226, 0.836, 23.196], [4.082, 9.586, 23.62], [6.521, 2.585, 23.565], [3.559, 9.543, 18.387], [8.899, 9.519, 18.03], [9.334, 6.084, 23.618], [1.223, 4.337, 21.61], [7.603, 6.084, 20.011], [7.89, 2.583, 22.095], [7.891, 6.084, 22.093], [4.08, 2.59, 23.622], [7.641, 9.655, 19.831], [2.428, 2.676, 19.975], [1.264, 8.982, 14.825], [9.001, 4.332, 21.81], [7.528, 4.524, 17.991], [2.64, 2.589, 22.093], [6.473, 0.836, 21.609], [-0.205, 9.454, 19.64], [5.226, 4.338, 23.197], [7.801, 0.798, 15.55], [6.471, 4.338, 21.611], [8.894, 2.411, 15.902], [1.223, 0.839, 21.609], [9.002, 7.835, 21.806], [6.21, 7.855, 19.481], [3.005, 6.255, 16.239], [2.379, 6.091, 19.813], [6.354, 0.811, 19.442], [-0.195, 6.141, 19.872], [3.752, 7.838, 21.807], [9.333, 9.584, 23.62], [0.877, 0.79, 19.487], [8.719, 9.649, 15.942], [3.666, 6.119, 18.2], [5.078, 9.672, 19.726], [6.511, 4.132, 15.701], [8.966, 6.009, 14.294], [4.883, 9.444, 11.411], [2.181, 8.027, 17.898], [5.12, 2.468, 19.524], [10.402, 7.072, 12.835], [2.765, 4.263, 15.535], [-0.137, 2.728, 14.293], [9.886, 9.482, 12.871], [0.795, 4.54, 15.003], [1.107, 7.258, 16.017], [7.482, 3.514, 11.597], [8.964, 2.663, 18.107], [2.696, 9.806, 12.821], [7.598, 7.766, 18.029], [5.292, 7.257, 13.663]]}, "run_times": ["melt and quench of 2 cells with the learned potential PET-MAD, 64 runs (160 atoms): 2,143 to 5,660 s each on 4 vCPUs (AMD EPYC, Intel Xeon).", "r²SCAN relaxation, 124 runs (160 atoms): 97 to 1,588 s each on 16 vCPUs (AMD EPYC, Intel Xeon).", "HSE06 single point, 4 runs (160 atoms): 531 to 1,010 s each on 16 vCPUs (AMD EPYC, Intel Xeon)."]}